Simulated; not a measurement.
{"formula": "ThMg2", "space_group": "P6_3/mmc", "property": "optical response and colour of a metal", "method": {"name": "r²SCAN", "program": "dft", "known_error": "In our tests on 21 metals, its reflectance near 633 nm missed the measured one by 4 percentage points in the median, but by 19 to 28 in copper, TiN and AuAl₂, and in an earlier test by 38 in VN."}, "notes": ["The spectrum is that of independent particles, without local fields or spin–orbit coupling. The free electrons' damping isn't calculated, but taken as 0.1 eV. The transitions between bands are smeared by 0.1 eV, and their lifetimes, which would smooth peaks and dips, are left out.", "A reflectance is a flat surface's at normal incidence, and the colour is that of its mirror reflection in daylight. They and ε are means over polarisations. The film is free-standing and has that mean ε, and the sunlight is AM1.5G. The sphere is far smaller than the wavelength, and a value for a range is a mean over photon energy.", "The lowest plasmon is taken as the first energy at which ε₁ rises through zero with an ε₂ under 2, or under 5 if that zero is sharp. The strongest peak of energy loss can lie far higher. Over 8 eV ε₁ often grazes zero, so the plasmon can be many eV wide, and another zero could have counted. Its energy hasn't been tested against measurement."], "structure": {"cell": {"a": 6.094, "c": 19.459}, "sites": [["Th", "4e", 0, 0, 0.0899], ["Th", "4f", "1/3", "2/3", 0.1584], ["Mg", "4f", "1/3", "2/3", 0.6263], ["Mg", "6g", 0.5, 0, 0], ["Mg", "6h", 0.8389, 0.6778, 0.25]], "relaxed_in": "r²SCAN", "starting_structure": "a calculated one from the Materials Project"}, "values": {"unscreened_plasma_energy_of_free_electrons_eV": 2.39, "least_unscreened_plasma_energy_over_polarisations_eV": 2.29, "polarisation_of_plasmon_and_onset": "along c", "lowest_plasmon_eV": 11.95, "interband_onset_eV": null, "reflectance_percent": {"450 nm": 75, "550 nm": 76, "633 nm": 74, "650 nm": 74}, "permittivity_at_633_nm": {"ε1": -20, "ε2": 25}, "interband_ε2": {"0.5 eV": 135, "0.75 eV": 79, "1 eV": 58, "1.25 eV": 47, "1.5 eV": 38, "2 eV": 24, "3 eV": 6.0, "5 eV": 4.1}, "plasmonic_quality_−ε1/ε2_at_633_nm": 0.78, "colour_CIELAB": {"L*": 90, "a*": -2, "b*": 1, "C*": 3}, "sunlight_absorbed_by_an_opaque_piece_percent": 27, "daylight_through_a_10_nm_film_percent": 19, "width_of_hyperbolic_range_eV": 0.0, "absorption_of_a_small_sphere_in_water_um2_per_um3": {"400 to 700 nm": 15, "700 to 1350 nm": 3.2}, "mean_interband_ε2_from_800_to_2500_nm": 66}, "ground_state": {"method": "r²SCAN", "program": "dft", "energy_above_hull_meV_per_atom": 3, "magnetic_order": "none"}, "notes_on_the_results": {"notes": ["The free electrons' plasma energy is 2.39 eV (2.3 across c and 2.6 along c). The plasmon is given for light polarised along c, where the crystal conducts best. With the transitions between bands, the lowest plasmon lies at 11.95 eV, where that polarisation's ε₁ rises through zero and ε₂, with the free electrons' part, is 0.26.", "Up to 8 eV, the mean ε₂ of the transitions between bands has a local peak of 5.5 at 5.8 eV. For light polarised along c, the ε₂ of the transitions between bands is already over 1 at 0.3 eV, the lowest energy that is looked at, so no onset is given. A clear window, in which it stays under 1 just above the plasmon, is looked for only where the plasmon lies under 5 eV.", "The absorption of a small sphere of it in water has no strong, clear peak between 0.5 and 5 eV, but rises to 127 μm² per μm³ by 5 eV. The sphere's plasmon needs ε₁ near −3.5 and a small ε₂.", "From 0.33 eV to 0.51 eV, ε₁ is negative for one polarisation and positive for another. But to count as hyperbolic it has to be larger in size than ε₂ in both, and no such range is 0.05 eV wide. Within that stretch it comes nearest at 0.36 eV, where ε is 8.0 + 164i across c and −11 + 226i along c."]}, "run_times": {"this_property": ["r²SCAN single point with independent-particle optics (24 atoms, 147 k-points, 398 bands, k·p interpolation between the k-points): 96 s on 16 vCPUs (AMD EPYC)."]}}